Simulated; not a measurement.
{"subject": "a clean grain boundary", "material": "Ga2O3 (β phase)", "boundary": "(401) twin boundary", "method": "Plane-wave PAW DFT in our DFT code, at 0 K, without vibrations or spin–orbit coupling. The cell is a periodic bicrystal of 140 atoms, with two equivalent boundaries about 17 Å apart. r²SCAN relaxed its atoms (to 0.01 eV/Å, from a shaken start in place of the program's test for saddles) and its third vector, with the other two held at r²SCAN's bulk lattice. The boundary's energy is the bicrystal's excess over the perfect crystal, on the same k-points in the plane. The work of separation is the energy to part one boundary into two faces in the same repeat, so it has no plastic work and no larger reconstruction. The faces are as the cut leaves them, and may keep part of the boundary. They may also be rough, or rebuild within that repeat as they relax. r²SCAN relaxed the faces on a coarser mesh, and their energy is on the bicrystal's. The values in HSE06 and PBEsol are single points on r²SCAN's structures, scaled evenly to each method's own bulk volume. The bicrystal's mesh has 11 k-points (7 in HSE06), a Gaussian smearing of 0.01 eV is extrapolated to none, and the smooth cutoff's middle is 540 eV in r²SCAN, 510 eV in HSE06 and 510 eV in PBEsol. The search for lower electronic states was on for these energies.", "search": "Potentials only proposed the structures. 1,002 trials, many with annealing, varied the grains' slide and the boundary's number of atoms, in one coincidence cell alone, at the crystal's own composition. Most ran on the learned potential NEP89, and the learned potential PET-MAD ranked the best. The first two searches, which were independent, ended on the same energy. r²SCAN relaxed 3 candidates, and this is the lowest that ended soundly, or the simplest within 0.003 J/m² plus 0.7% of it. The cut is the weakest that the potential found in 465 trials, in the boundary's own repeat and a larger one. It tried flat and wavy cuts, and others from annealing which side each atom goes to, on a fitted count of broken bonds.", "lab_check": "Too few measurements could be compared to pass or fail our energies of oxides' boundaries. The mean error of r²SCAN was 0.83 J/m² for 2 loosely measured polycrystals, MgO and Al₂O₃ (45% of their size). Two or three ordered boundaries stood for each.", "our_tests": "These are of samples from all our crystals. Of 62 boundaries searched again, about three times as long and from other seeds, 4 fell by 3 to 5% in energy and no other by over 1%. In 30, grains 1.7 times as thick changed the energy by 1.3% on average (at most 6.5%), and the excess volume by 0.03 Å (10% of its mean). Relaxing 13 again, with no symmetry and the program's own tolerances and test for saddles, left 12 within 0.5%, while one grain of the other transformed. On six, VASP's r²SCAN was within 3% of our DFT code's in the work of separation, and in the energy within 4%, or 0.003 J/m² for a twin of 0.02.", "doubts": ["Its work of separation is an upper bound, as a larger repeat or a further search may find a weaker cut."], "geometry": {"relation": "The upper grain is the lower one turned by 180° about the boundary's normal.", "disorientation_deg": 180, "lower_grain's_directions": {"x": "[010]", "y": "[-104]"}, "r²SCAN_lattice_constants_A": [12.257, 3.04, 5.809], "r²SCAN_beta_deg": 103.8, "space_group": "C2/m", "in_series": ["twins by 180° about the boundary's normal"]}, "boundary_energy_J_m2": {"r²SCAN": 0.996, "HSE06": 0.929, "PBEsol": 0.939}, "work_of_separation_J_m2": {"r²SCAN": 1.55, "HSE06": 1.29, "PBEsol": 1.3}, "agreement": "The methods agree on the sign of the boundary's energy, and span 7% of r²SCAN's value. The methods agree on the sign of the work of separation, and span 17% of r²SCAN's value.", "r²SCAN_plain_faces": {"about": "r²SCAN relaxed the perfect crystal's slab, 14 Å thick or more and in its smallest repeat, at the flat cut on this plane that the potential found weakest. Where the grains' planes differ, it's the mean of their two slabs. Those faces may be polar, and then lie far above the reconstructed ones that a real crystal would have. The work to those faces is the work of that cleaving less the boundary's energy.", "work_of_cleaving_the_perfect_crystal_J_m2": 3.04, "work_of_separation_to_those_faces_J_m2": 2.04}, "r²SCAN_form": {"about": "A bond joins unlike atoms within 2.6 Å, so any between like atoms go uncounted. An atom is disturbed if its nearest shells, of twelve or more atoms, lie, as a root mean square, over a tenth of the shortest bond from their places in either grain. A hole's radius is the distance from its middle to the nearest nucleus. Counts are for one boundary.", "excess_volume_A3_per_A2": 0.37, "repeat_in_coincidence_cells": 1, "repeat's_area_A2": 43.7, "the_boundary's_plane_is": "no mirror or glide plane", "disturbed_atoms_per_nm2": 61.8, "net_bonds_missing_per_nm2": 11.4, "bonds_cut_in_separation_per_nm2": 11.4, "shortest_distances_A": {"bicrystal": {"Ga–Ga": 2.97, "Ga–O": 1.77, "O–O": 2.56}, "bulk": {"Ga–Ga": 3.04, "Ga–O": 1.83, "O–O": 2.62}}, "roomiest_hole's_radius_A": {"bicrystal": 2.29, "bulk": 1.92}}, "r²SCAN_sites": {"about": "The 12 most disturbed of the boundary's unlike sites, and then the bulk's. The bulk's charges and moments are each element's mean.", "columns": ["element", "height_over_the_boundary_A", "in_each_repeat", "bonds", "shortest_bond_A", "mean_bond_A", "voronoi_volume_A3", "bader_charge_e"], "rows": [["Ga", 0.24, 1, 4, 1.82, 1.86, 10.0, 1.96], ["O", -1.21, 1, 3, 1.84, 1.88, 11.7, -1.31], ["Ga", -1.07, 1, 4, 1.83, 1.85, 9.4, 1.98], ["O", 0.46, 1, 3, 1.82, 1.9, 12.9, -1.29], ["O", 0.18, 1, 3, 1.86, 1.9, 13.0, -1.32], ["O", 0.2, 1, 3, 1.86, 1.9, 12.4, -1.33], ["Ga", -0.2, 1, 4, 1.83, 1.86, 10.2, 1.97], ["Ga", -2.83, 1, 4, 1.77, 1.84, 10.0, 1.94], ["Ga", 2.12, 1, 6, 1.95, 2.01, 8.3, 2.03], ["O", -2.52, 1, 3, 1.77, 1.92, 12.4, -1.31], ["Ga", 1.93, 1, 4, 1.82, 1.85, 9.8, 1.94], ["O", 1.49, 1, 3, 1.85, 1.89, 11.7, -1.34], ["Ga", "bulk", null, 4, 1.83, 1.84, 9.9, 1.99], ["Ga", "bulk", null, 6, 1.94, 2.0, 8.1, 1.99], ["O", "bulk", null, 3, 1.83, 1.91, 12.2, -1.33], ["O", "bulk", null, 4, 1.87, 2.01, 10.8, -1.33], ["O", "bulk", null, 3, 1.84, 1.87, 11.5, -1.33]]}, "band_edges_eV": {"about": "The bicrystal's levels are of its sampled k-points alone, which can miss their extremes by tenths of an eV, and a level within about 0.05 eV of an edge can't be told from it. The grains' edges are the perfect crystal's, aligned by the potentials at the atoms in their middles, and where the grains differ, the edge nearer to midgap is taken, and their offset alone narrows the cell's gap. A level beyond its edge, or a gap wider than the crystal's, comes from that sampling or the thin grains, and means only that no level was found in the gap there.", "r²SCAN": {"gap": 2.48, "the_perfect_crystal's_gap": 3.02, "highest_filled_level_over_the_valence_edge": 0.21, "lowest_empty_level_over_the_conduction_edge": -0.25, "upper_grain's_edges_over_the_lower's": 0.08}, "HSE06": {"gap": 3.62, "the_perfect_crystal's_gap": 4.18, "highest_filled_level_over_the_valence_edge": 0.22, "lowest_empty_level_over_the_conduction_edge": -0.25, "upper_grain's_edges_over_the_lower's": 0.09}, "PBEsol": {"gap": 1.77, "the_perfect_crystal's_gap": 2.23, "highest_filled_level_over_the_valence_edge": 0.19, "lowest_empty_level_over_the_conduction_edge": -0.2, "upper_grain's_edges_over_the_lower's": 0.07}}, "r²SCAN_other_forms": [{"repeat_in_coincidence_cells": 1, "boundary_energy_J_m2": 1.03, "excess_volume_A3_per_A2": 0.1}, {"repeat_in_coincidence_cells": 1, "boundary_energy_J_m2": 1.046, "excess_volume_A3_per_A2": 0.4}], "r²SCAN_structure": {"about": "The relaxed bicrystal, in Cartesian Å. One boundary lies at z = 17.21, and the other at about -1.", "cell": [[3.04, 0.0, 0.0], [1.52, 14.371, 0.0], [0.796, 5.37, 34.424]], "atoms": ["Ga 3.61 8.09 0.20", "O 0.96 4.56 0.22", "O 3.80 13.86 0.33", "O 2.09 9.09 0.43", "O 2.47 2.45 1.37", "O 2.26 11.98 1.64", "O 3.72 6.94 1.68", "Ga 0.93 3.48 1.92", "Ga 2.16 10.24 1.96", "Ga 3.79 13.17 2.16", "Ga 2.20 6.53 2.68", "O 2.28 14.32 2.68", "O 2.32 4.69 2.72", "O 3.69 9.62 2.78", "O 0.83 2.84 3.85", "O 3.79 12.24 3.98", "O 2.21 7.64 4.11", "Ga 0.78 0.98 4.16", "Ga 3.74 8.81 4.53", "Ga 2.33 4.03 4.62", "Ga 2.27 11.88 4.93", "O 0.80 5.20 5.05", "O 3.82 15.02 5.15", "O 2.24 10.01 5.22", "O 2.32 3.15 6.34", "O 3.77 8.17 6.40", "O 2.28 12.95 6.42", "Ga 0.78 6.30 6.53", "Ga 3.80 14.08 6.84", "Ga 2.25 9.38 7.14", "Ga 0.80 2.75 7.30", "O 2.30 5.91 7.49", "O 2.29 15.29 7.58", "O 3.77 10.50 7.58", "O 0.79 3.88 8.76", "O 3.79 13.45 8.76", "O 2.26 8.46 8.85", "Ga 3.76 11.62 9.03", "Ga 2.31 4.99 9.19", "Ga 2.28 14.66 9.49", "Ga 3.78 8.07 9.80", "O 3.80 15.79 9.92", "O 0.79 6.20 9.93", "O 2.24 11.22 10.00", "O 2.32 4.36 11.12", "O 2.26 13.72 11.19", "O 3.76 9.17 11.29", "Ga 2.29 2.49 11.41", "Ga 2.23 10.34 11.71", "Ga 0.82 5.56 11.80", "Ga 3.78 13.39 12.18", "O 2.35 6.73 12.23", "O 0.77 2.13 12.35", "O 3.73 11.53 12.48", "O 0.87 4.75 13.56", "O 2.24 9.68 13.62", "O 3.80 14.42 13.66", "Ga 2.36 7.84 13.66", "Ga 2.29 15.57 14.18", "Ga 2.40 4.13 14.38", "Ga 3.63 10.89 14.41", "O 3.88 7.43 14.65", "O 2.30 2.39 14.69", "O 2.09 11.92 14.97", "O 2.47 5.28 15.91", "O 2.28 14.89 16.00", "O 3.60 9.82 16.12", "Ga 0.95 6.28 16.14", "Ga 2.00 13.11 16.39", "Ga 2.09 9.31 17.01", "O 3.51 12.71 17.39", "O 1.46 7.54 17.41", "Ga 2.29 16.04 17.46", "O 3.82 17.05 17.67", "O 0.97 5.01 18.67", "O 2.41 10.04 18.69", "O 1.92 14.64 18.70", "Ga 1.18 6.75 19.14", "Ga 3.42 13.63 19.15", "Ga 2.48 3.83 19.33", "Ga 3.93 10.47 19.71", "O 2.69 7.39 19.92", "O 2.50 17.14 19.97", "O 4.28 12.23 20.04", "O 2.54 4.85 21.10", "O 2.93 14.17 21.11", "O 4.10 9.37 21.16", "Ga 2.66 16.01 21.40", "Ga 2.60 8.26 21.67", "Ga 4.31 12.94 21.89", "Ga 1.02 5.16 22.09", "O 1.09 7.04 22.37", "O 2.77 11.84 22.37", "O 4.18 16.40 22.37", "O 2.63 8.89 23.55", "O 1.10 4.10 23.58", "O 4.31 13.89 23.60", "Ga 2.73 10.74 23.83", "Ga 4.16 17.35 24.05", "Ga 1.09 7.66 24.29", "Ga 2.79 14.29 24.54", "O 2.60 6.55 24.74", "O 4.25 11.12 24.79", "O 2.70 16.13 24.81", "O 4.17 17.98 25.95", "O 1.10 8.62 25.97", "O 2.76 13.19 26.02", "Ga 2.57 5.45 26.22", "Ga 4.27 12.08 26.47", "Ga 2.72 16.76 26.71", "Ga 2.63 9.00 26.93", "O 1.05 5.86 27.16", "O 4.25 15.64 27.18", "O 2.73 10.85 27.21", "O 2.69 17.71 28.39", "O 2.59 7.90 28.39", "O 4.27 12.70 28.39", "Ga 4.33 14.58 28.67", "Ga 1.04 6.80 28.87", "Ga 2.76 11.48 29.09", "Ga 4.21 18.10 29.36", "O 4.30 10.37 29.60", "O 2.43 5.57 29.65", "O 2.82 14.89 29.66", "O 1.07 7.51 30.72", "O 4.37 16.97 30.79", "O 2.67 12.35 30.84", "Ga 1.42 9.27 31.05", "Ga 2.87 15.91 31.43", "Ga 1.94 6.11 31.61", "Ga 4.18 12.99 31.62", "O 3.43 5.10 32.06", "O 2.95 9.70 32.07", "O 4.39 14.74 32.09", "O 3.05 17.06 33.09", "Ga 4.59 18.07 33.30", "O 3.90 12.20 33.35", "O 1.84 7.03 33.37", "Ga 3.27 10.43 33.75", "Ga 3.36 6.63 34.37"]}, "run_times": ["search for the boundary's low forms, on the learned potential NEP89 (in LAMMPS) and the learned potential PET-MAD, 2 runs: 600 to 755 s each on 16 vCPUs (Intel Xeon).", "r²SCAN relaxation of the bulk, in our DFT code (10 atoms): 30 s on 16 vCPUs (AMD EPYC).", "r²SCAN relaxation of one form of the boundary, with single points of it and of the perfect crystal, in our DFT code, 3 runs (130 to 140 atoms): 115 to 232 s each on 16 vCPUs (AMD EPYC, Intel Xeon).", "r²SCAN single points of the bicrystal and the perfect crystal, in our DFT code, 3 runs (130 to 140 atoms): 108 to 439 s each on 16 vCPUs (AMD EPYC, Intel Xeon).", "search for the weakest cut, on the learned potential PET-MAD, 2 runs (140 to 280 atoms): 236 to 680 s each on 16 vCPUs (AMD EPYC).", "r²SCAN relaxation and single point of the cleaved cell, in our DFT code, 2 runs (60 to 140 atoms): 107 to 1,160 s each on 16 vCPUs (AMD EPYC, Intel Xeon).", "search for the weakest cut, by annealing on broken bonds and then on the learned potential PET-MAD, 2 runs (140 to 280 atoms): 553 to 1,359 s each on 16 vCPUs (AMD EPYC, Intel Xeon).", "r²SCAN relaxation and single point of the cleaved cell, in our DFT code (140 atoms): 27 s on one H100.", "HSE06 relaxation of the bulk, in our DFT code (10 atoms): 154 s on 16 vCPUs (AMD EPYC).", "HSE06 single points of the bicrystal and the perfect crystal, in our DFT code (140 atoms): 74 s on one H100.", "HSE06 single point of the cleaved cell, in our DFT code (140 atoms): 66 s on one H100.", "PBEsol relaxation of the bulk, in our DFT code (10 atoms): 39 s on 16 vCPUs (AMD EPYC).", "PBEsol single points of the bicrystal and the perfect crystal, in our DFT code (140 atoms): 460 s on 16 vCPUs (Intel Xeon).", "PBEsol single point of the cleaved cell, in our DFT code (140 atoms): 20 s on one H100.", "search for the perfect crystal's weakest flat cut, on the learned potential PET-MAD (60 atoms): 112 s on 8 vCPUs (AMD EPYC)."]}